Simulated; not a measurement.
{"formula": "Y2NiSi3", "space_group": "Fmmm", "property": "plasma frequency and Fermi velocity", "method": {"name": "r²SCAN", "program": "The DFT code and BoltzTraP2 26.3.1", "known_error": "In our tests on 28 metals, its plasma frequencies missed the measured ones by 13% in the median and were mostly too high, most of all in the magnets Fe and FeSn, at 1.7 and 2.6 times the measured."}, "notes": ["BoltzTraP2 interpolated the bands from 450 irreducible k-points. The sums over the Fermi surface are at 300 K, without spin–orbit coupling. The plasma frequency is Drude's, unscreened. All electrons are taken to have one mean free path λ, which isn't calculated. Correlations that make electrons heavier are left out."], "structure": {"cell": {"a": 7.906, "b": 8.17, "c": 13.718}, "sites": [["Y", "8f", 0.25, 0.25, 0.25], ["Y", "8h", 0, 0.2454, 0], ["Ni", "8i", 0, 0, 0.3333], ["Si", "8i", 0, 0, 0.1716], ["Si", "16n", 0.241, 0, 0.4142]], "relaxed_in": "r²SCAN", "starting_structure": "a calculated one from the Alexandria database"}, "values": {"plasma_frequency_eV": 3.39, "rms_fermi_velocity_1e5_m_per_s": 4.37, "resistivity_times_mean_free_path_1e-16_ohm_m2": 19.4, "lowest_plasma_frequency_eV": 3.2, "highest_plasma_frequency_eV": 3.65, "resistivity_times_mean_free_path_along_best_axis_1e-16_ohm_m2": 16.6, "resistivity_times_mean_free_path_along_worst_axis_1e-16_ohm_m2": 21.5}, "ground_state": {"method": "r²SCAN", "program": "dft", "energy_above_hull_meV_per_atom": 0, "magnetic_order": "none"}, "notes_on_the_results": {"notes": ["The plasma frequency is 3.65 eV along a, 3.31 along b and 3.20 along c, with a root mean square of 3.39. On their own k-mesh, these sums have 0.42 states per eV and atom at the Fermi level.", "The resistivity times λ is 16.6 × 10⁻¹⁶ Ω m² along a, 20.8 along c and 21.5 along b, with a harmonic mean of 19.4."]}, "run_times": {"this_property": ["r²SCAN single point with band energies, 5 runs (12 atoms, 200 k-points): from 12 s (bands at 71 k-points) to 24 s (bands at 320 k-points) on 16 vCPUs (AMD EPYC), summing to 85 s.", "BoltzTraP2, band interpolation and Boltzmann transport, 3 runs (12 atoms, 4 bands): from 3 s (71 irreducible k-points) to 4 s (450 irreducible k-points) on 4 vCPUs (AMD EPYC), summing to 10 s.", "Together these used 23 vCPU-minutes."]}}